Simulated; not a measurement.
{"formula": "AgCl", "space_group": "Fm-3m", "property": "relaxed structure and ground state", "method": {"name": "rVV10", "program": "VASP 6.6.1", "in_general": "The crystal is relaxed with density functional theory in VASP, a plane-wave PAW code, using rVV10, a nonlocal van der Waals functional, with spin. DFT starts from a learned potential's guess (PET-MAD or PET-OMat) where that lies near the starting structure, and from the starting structure too where the guess goes far. A few collinear magnetic orders are tried wherever a moment survives, and the relaxation keeps the starting symmetry unless such an order lowers it. All this is at 0 K, for perfectly ordered crystals, without zero-point energy, spin–orbit coupling or a Hubbard U. VASP gives the energies, forces and stresses, and our own optimiser moves the atoms and the cell, with the stress corrected for the finite cutoff."}, "structure": {"cell": {"a": 5.592}, "sites": [["Ag", "4a", 0, 0, 0], ["Cl", "4b", 0.5, 0.5, 0.5]], "relaxed_in": "rVV10", "starting_structure": "a measured one from the Crystallography Open Database", "before_relaxation": {"space_group": "Fm-3m", "cell": {"a": 5.546}, "sites": [["Ag", "4a", 0, 0, 0], ["Cl", "4b", 0.5, 0.5, 0.5]]}}, "values": {"volume_Å3_per_atom": 21.85, "density_g_per_cm3": 5.44, "formation_energy_eV_per_atom": -0.599, "band_gap_eV": 0.74, "least_direct_gap_eV": 2.75, "magnetic_order": "none"}, "measured": ["Measured at an unlisted temperature: a = 5.546 Å (Hull and Keen, Physical Review B, 1999; COD 9011666). The relaxed volume is 2.5% larger."], "notes_on_the_results": {"notes": ["Relaxed AgCl: space group Fm-3m, 2 atoms in the primitive cell, 21.85 Å³ per atom, 5.44 g/cm³", "Neighbours: Ag has 6 Cl at 2.80 Å [AgCl₆ octahedron]. Cl has 6 Ag at 2.80 Å. The shortest Ag–Ag distance is 3.95 Å.", "Formation energy: −0.599 eV per atom, from fcc Ag (space group Fm-3m) and Cl₂ molecules.", "Magnetism: no moments. No lower state came from starting with parallel or opposed spins.", "Band gap (rVV10): 0.74 eV, indirect, from L to Γ. The least direct gap is 2.75 eV, at a point near k = (0.1, 0.1, 0). Here k is in the reciprocal axes of the conventional cell."]}, "run_times": {"this_calculation": ["VASP, rVV10 single point, 5 runs: from 10 s (2 atoms, 6×6×6 k-mesh, light settings) to 35 s (4 atoms, 108 k-points, spin-polarised, light settings) on 16 vCPUs (AMD EPYC), summing to 83 s.", "The learned potential PET-OMat, finite-difference Hessian to precondition DFT's relaxation (2 atoms): 8 s on 4 vCPUs (AMD EPYC).", "VASP, rVV10 relaxation (2 atoms, 6×6×6 k-mesh, 3 steps): 64 s on 16 vCPUs (AMD EPYC).", "VASP, rVV10 single point with band energies (2 atoms, 432 k-points, bands at 154 k-points): 31 s on 16 vCPUs (AMD EPYC).", "Together these used 48 vCPU-minutes."]}}